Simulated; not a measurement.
{"formula": "Ta3Be2", "space_group": "P4/mbm", "property": "optical response and colour of a metal", "method": {"name": "r²SCAN", "program": "dft", "known_error": "In our tests on 21 metals, its reflectance near 633 nm missed the measured one by 4 percentage points in the median, but by 19 to 28 in copper, TiN and AuAl₂, and in an earlier test by 38 in VN."}, "notes": ["The spectrum is that of independent particles, without local fields or spin–orbit coupling. The free electrons' damping isn't calculated, but taken as 0.1 eV. The transitions between bands are smeared by 0.1 eV, and their lifetimes, which would smooth peaks and dips, are left out.", "A reflectance is a flat surface's at normal incidence, and the colour is that of its mirror reflection in daylight. They and ε are means over polarisations. The film is free-standing and has that mean ε, and the sunlight is AM1.5G. The sphere is far smaller than the wavelength, and a value for a range is a mean over photon energy. The dip is the lowest clear local minimum from 390 to 750 nm, and its place is only rough.", "The lowest plasmon is taken as the first energy at which ε₁ rises through zero with an ε₂ under 2, or under 5 if that zero is sharp. The strongest peak of energy loss can lie far higher. Over 8 eV ε₁ often grazes zero, so the plasmon can be many eV wide, and another zero could have counted. Its energy hasn't been tested against measurement."], "values": {"unscreened_plasma_energy_of_free_electrons_eV": 4.76, "least_unscreened_plasma_energy_over_polarisations_eV": 4.17, "polarisation_of_plasmon_and_onset": "along c", "lowest_plasmon_eV": 21.26, "interband_onset_eV": null, "reflectance_percent": {"450 nm": 43, "550 nm": 42, "633 nm": 52, "650 nm": 54}, "permittivity_at_633_nm": {"ε1": -3.2, "ε2": 13}, "dip_in_reflectance": {"wavelength_nm": 500, "reflectance_percent": 39}, "interband_ε2": {"0.5 eV": 77, "0.75 eV": 45, "1 eV": 31, "1.25 eV": 23, "1.5 eV": 20, "2 eV": 13, "3 eV": 13, "5 eV": 11}, "plasmonic_quality_−ε1/ε2_at_633_nm": 0.24, "colour_CIELAB": {"L*": 72, "a*": 7, "b*": 2, "C*": 8}, "sunlight_absorbed_by_an_opaque_piece_percent": 42, "daylight_through_a_10_nm_film_percent": 36, "width_of_hyperbolic_range_eV": 0.0, "absorption_of_a_small_sphere_in_water_um2_per_um3": {"400 to 700 nm": 17, "700 to 1350 nm": 6.1}, "mean_interband_ε2_from_800_to_2500_nm": 35}, "structure": {"cell": {"a": 6.494, "c": 3.337}, "sites": [["Ta", "2a", 0, 0, 0], ["Ta", "4h", 0.179, 0.679, 0.5], ["Be", "4g", 0.3859, 0.8859, 0]], "relaxed_in": "r²SCAN", "starting_structure": "a calculated one from the Materials Project"}, "ground_state": {"method": "r²SCAN", "program": "dft", "energy_above_hull_meV_per_atom": 0, "magnetic_order": "none"}, "notes_on_the_results": {"notes": ["The free electrons' plasma energy is 4.76 eV (4.2 across c and 5.8 along c). The plasmon is given for light polarised along c, where the crystal conducts best. That polarisation's ε₁ first rises through zero at 2.02 eV, but with an ε₂ of 12 that is too damped to count as a plasmon. The lowest zero that is sharp, or has little loss, is the plasmon at 21.26 eV.", "Up to 8 eV, the mean ε₂ of the transitions between bands has a local peak of 14 at 3.2 eV. For light polarised along c, the ε₂ of the transitions between bands is already over 1 at 0.3 eV, the lowest energy that is looked at, so no onset is given. A clear window, in which it stays under 1 just above the plasmon, is looked for only where the plasmon lies under 5 eV.", "At 633 nm, depending on the polarisation, it reflects 55% across c and 47% along c, a contrast of 8 points.", "Between 0.5 and 5 eV, a small sphere of it in water absorbs with its most prominent peak at 2.22 eV, where its cross-section for each volume is 18 μm² per μm³ and ε is 0.47 + 11i for the polarisation that absorbs most. By 5 eV that cross-section has risen further, to 39. The sphere's plasmon needs ε₁ near −3.5 and a small ε₂.", "From 2.03 eV to 2.19 eV, ε₁ is negative for one polarisation and positive for another, and that is the widest of several such stretches. But to count as hyperbolic it has to be larger in size than ε₂ in both, and no such range is 0.05 eV wide. Within that stretch it comes nearest at 2.14 eV, where ε is −0.99 + 12i across c and 0.92 + 12i along c."]}, "run_times": {"this_property": ["r²SCAN single point with independent-particle optics (10 atoms, 400 k-points, 74 empty bands): 6.7 min on 4 vCPUs (AMD EPYC)."]}}